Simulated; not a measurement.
{"material": "Ir(111) on GeO₂(110) (rutile structure)", "family": "metal films on oxides and halides", "design": {"metal": "Ir(111)", "substrate": "r-GeO2(110)"}, "interface": "Ir(111) on GeO₂(110) (rutile structure)", "metal_structure": "fcc", "model": "A clean film on a clean face, at 0 K. It is strained to a common cell with at least six of its atoms to a layer, and never to a smaller one or a multiple of that, even where the two lattices match, so it usually meets the face at many different sites. The work of adhesion is the work to part them, or twice the metal's surface energy if that is less. The contact angle follows from it by the Young–Dupré equation.", "method": "r²SCAN+rVV10 with PAW at 450 eV, in the DFT code. The learned potential PET-MAD searched for the face's reconstruction and the film's placing, and DFT relaxed the lowest that it found, with the ceramic's lower half held and the film's outer layers rigid. There is no dipole correction. The ceramic's surface energy is the mean for slabs of six and of seven layers, which give 1.44 and 1.45 J/m², by r²SCAN+rVV10, with its own PAW datasets and a smooth cutoff centred on 540 eV. Those two had every atom free, 0.05 eV of smearing and a dipole correction. Each material's crystal, the ceramic's surface energy, the metal's and an insulator's band edges were calculated once beforehand, and aren't among this design's timed runs. The crystals and edges are from the DFT code, and a surface energy whose method isn't given above is from the DFT code.", "check_against_measurements": {"summary": "The work of adhesion was compared with published wetting, mostly read at second hand (Harding 1970, Ogino 1973, Li 1992, Gladkikh 2015, and others). Nearly all is of liquid drops, whose works were divided by 0.78, the median ratio of the liquids' measured tensions to the calculated surface energies. On 46 pairs, changes were 0.73 J/m² off, against 0.84 for predicting none, but changes of substrate alone were no better than predicting none, and Fe, Co and Ni on silica came out about 1 J/m² too low. So the least change is supported only for a change of metal. A single contact angle, fitted to all pairs, does better, at 0.60. Pairs that reacted in the laboratory were left out, though some are allowed here, such as Ti on MgO. The angle was not scored, and the height and the barrier are unchecked. Three pairs that were found later, on Y₂O₃ and BaTiO₃, were missed by 0.4 to 0.6 J/m², and leave those figures nearly as they are. Only 16 of the listed crystals were compared, so the rest are unchecked, as are films of Sb, Bi and compounds.", "properties": {"work of adhesion": {"bar": "missed, with an error in a change of 0.73 J/m² where at most 0.45 was allowed, and 73% of signs right where 80% were needed", "least_change_taken_as_resolved": "0.8 J/m²"}}, "failed": {"a work of adhesion's change between two substrates": "an error in a change of 0.68 J/m², against a bar of 0.45 and 0.60 for predicting no change"}}, "known_limit": "The work to part is the strained film's, while the metal's surface energy is the unstrained one. The contact angle, the cap on the work of adhesion and any interface energy therefore mix the two, and may be biased where the strain changes the film's area by over 5%, as it does in this cell. The size of that bias wasn't calculated.", "caution": "Some of these results are doubtful; see the notes after them.", "work_of_adhesion_J_per_m2": 1.25, "work_to_part_J_per_m2": 1.25, "work_to_part_before_sides_relax_J_per_m2": 2.9, "work_to_part_by_PET_MAD_J_per_m2": 0.67, "given_back_as_sides_relax_J_per_m2": {"film": 0.19, "ceramic": 1.46}, "contact_angle_degrees": 125, "metal_surface_energy_J_per_m2": 2.91, "ceramic_surface_energy_mean_of_both_faces_J_per_m2": 1.44, "first_layer_above_highest_ceramic_atom_angstrom": 2.01, "first_layer_to_nearest_ceramic_atom": {"Ir–O": {"least_angstrom": 2.12, "mean_angstrom": 2.74, "film_atoms": 12, "film_atoms_near_the_least": 4, "near_means_within_angstrom": 0.35}, "Ir–Ge": {"least_angstrom": 2.47, "mean_angstrom": 3.33, "film_atoms": 12, "film_atoms_near_the_least": 2, "near_means_within_angstrom": 0.35}}, "in_the_top_angstrom_of_a_cell_of_the_bare_face": "1 O", "area_angstrom2": 71.4, "film_principal_strains": [-0.0209, -0.0459], "angle_as_laid_between_film_shortest_in_plane_bond_and_face_shortest_repeat_degrees": 23.4, "k_mesh": [4, 3, 1], "electron_barrier_with_HSE06_edges_eV": 1.54, "ceramic_HSE06_gap_on_its_mesh_eV": 3.82, "barrier_range_over_the_middle_atoms_eV": 2.3, "barrier_definition": "The bulk's HSE06 conduction edge, lined up on the electrostatic potential at the slab's middle atoms, less the slab's r²SCAN+rVV10 Fermi level. The range is the span of those atoms' line-ups. That span is between single sites of a thin, relaxed slab, and isn't the mean's error. In 173 test designs the innermost atoms alone moved the mean by at most about 0.25 eV.", "bulk_HSE06_and_r2SCAN_edges_seconds_on_16_CPUs": 10, "structure_relaxed_by_PET_MAD": {"cell_angstrom": [[-6.219, 2.869, 0.0], [-6.219, -8.606, 0.0], [0.0, 0.0, 28.554]], "elements": ["O", "O", "O", "O", "Ge", "Ge", "Ge", "Ge", "O", "O", "O", "O", "O", "O", "O", "O", "Ge", "Ge", "Ge", "Ge", "O", "O", "O", "O", "O", "O", "O", "O", "Ge", "Ge", "Ge", "Ge", "O", "O", "O", "O", "O", "O", "O", "O", "Ge", "Ge", "Ge", "Ge", "O", "O", "O", "O", "O", "O", "O", "O", "Ge", "Ge", "Ge", "Ge", "O", "O", "O", "O", "O", "O", "O", "O", "Ge", "Ge", "Ge", "Ge", "O", "O", "O", "O", "Ir", "Ir", "Ir", "Ir", "Ir", "Ir", "Ir", "Ir", "Ir", "Ir", "Ir", "Ir", "Ir", "Ir", "Ir", "Ir", "Ir", "Ir", "Ir", "Ir", "Ir", "Ir", "Ir", "Ir", "Ir", "Ir", "Ir", "Ir", "Ir", "Ir", "Ir", "Ir", "Ir", "Ir", "Ir", "Ir", "Ir", "Ir", "Ir", "Ir", "Ir", "Ir", "Ir", "Ir", "Ir", "Ir", "Ir", "Ir"], "positions_angstrom": [[-9.328, -5.738, 5.5], [-9.328, -2.87, 5.5], [-3.109, -0.001, 5.5], [-3.109, -2.87, 5.5], [-9.328, -4.304, 6.576], [-9.328, -1.435, 6.576], [-3.109, 1.434, 6.576], [-3.109, -1.435, 6.576], [-11.286, -4.303, 6.584], [-5.066, -4.303, 6.584], [-5.066, 1.434, 6.584], [-5.066, -1.435, 6.584], [-7.372, -4.303, 6.583], [-7.372, -1.435, 6.583], [-7.372, -7.172, 6.583], [-1.152, -1.435, 6.583], [-6.219, -5.738, 6.834], [-6.219, -2.869, 6.834], [-6.219, 2.868, 6.834], [-6.219, -0.0, 6.834], [-9.329, -5.738, 7.942], [-9.329, -2.869, 7.942], [-3.11, -0.0, 7.942], [-3.11, -2.869, 7.942], [-6.219, -5.737, 8.642], [-6.219, -2.869, 8.642], [-6.219, 2.868, 8.642], [-6.219, -0.0, 8.642], [-6.219, -4.303, 9.844], [-6.219, -1.434, 9.844], [-6.219, -7.172, 9.844], [-6.219, 1.434, 9.844], [-8.12, -4.303, 9.844], [-8.12, -1.434, 9.844], [-8.12, -7.172, 9.844], [-1.901, -1.434, 9.844], [-10.537, -4.303, 9.844], [-4.318, -4.303, 9.844], [-4.318, 1.434, 9.844], [-4.318, -1.434, 9.844], [-9.329, -5.737, 9.844], [-9.329, -2.869, 9.844], [-3.11, -0.0, 9.844], [-3.11, -2.869, 9.844], [-6.214, -5.732, 11.017], [-6.219, -2.868, 11.056], [-6.216, 2.869, 11.012], [-6.223, -0.004, 11.016], [-9.312, -5.738, 11.798], [-9.284, -2.862, 11.83], [-3.126, 0.006, 11.796], [-3.157, -2.872, 11.826], [-9.291, -4.323, 13.022], [-9.328, -1.43, 13.074], [-3.11, 1.435, 13.011], [-3.147, -1.409, 13.019], [-11.221, -4.368, 13.074], [-5.007, -4.264, 13.204], [-5.053, 1.488, 13.105], [-5.088, -1.443, 13.198], [-7.35, -4.283, 13.203], [-7.432, -1.467, 13.207], [-7.382, -7.22, 13.105], [-1.215, -1.367, 13.064], [-6.16, -5.793, 13.651], [-6.218, -2.864, 12.836], [-6.219, 2.87, 12.781], [-6.276, 0.064, 13.659], [-9.191, -5.789, 14.234], [-9.396, -2.967, 14.269], [-3.238, 0.054, 14.236], [-3.047, -2.76, 14.263], [-6.995, -3.931, 16.447], [-10.658, -1.294, 16.48], [-7.994, -1.547, 16.485], [-8.58, -6.057, 16.283], [-12.211, -3.417, 16.043], [-9.6, -3.628, 16.315], [-10.084, -8.255, 16.297], [-13.714, -5.613, 16.4], [-11.162, -5.819, 16.395], [-11.661, -10.384, 16.454], [-15.281, -7.83, 16.319], [-12.674, -8.031, 16.044], [-8.219, -3.071, 18.646], [-5.628, -3.305, 18.662], [-9.246, -0.674, 18.662], [-9.775, -5.191, 18.569], [-7.193, -5.475, 18.589], [-10.826, -2.838, 18.621], [-11.317, -7.378, 18.553], [-8.735, -7.59, 18.589], [-12.366, -4.979, 18.602], [-12.869, -9.502, 18.654], [-10.266, -9.749, 18.607], [-13.909, -7.137, 18.565], [-9.435, -2.177, 20.84], [-6.844, -2.416, 20.84], [-4.253, -2.655, 20.84], [-10.99, -4.328, 20.84], [-8.399, -4.568, 20.84], [-5.808, -4.807, 20.84], [-12.545, -6.48, 20.84], [-9.954, -6.719, 20.84], [-7.362, -6.958, 20.84], [-14.1, -8.631, 20.84], [-11.508, -8.87, 20.84], [-8.917, -9.11, 20.84], [-7.017, -3.93, 23.054], [-10.645, -1.3, 23.054], [-8.053, -1.54, 23.054], [-8.572, -6.082, 23.054], [-12.2, -3.452, 23.054], [-9.608, -3.691, 23.054], [-10.126, -8.233, 23.054], [-13.754, -5.603, 23.054], [-11.163, -5.842, 23.054], [-11.681, -10.384, 23.054], [-15.309, -7.755, 23.054], [-12.718, -7.994, 23.054]]}, "structure_relaxed_by_DFT": {"cell_angstrom": [[-6.219, 2.869, 0.0], [-6.219, -8.606, 0.0], [0.0, 0.0, 28.554]], "elements": ["O", "O", "O", "O", "Ge", "Ge", "Ge", "Ge", "O", "O", "O", "O", "O", "O", "O", "O", "Ge", "Ge", "Ge", "Ge", "O", "O", "O", "O", "O", "O", "O", "O", "Ge", "Ge", "Ge", "Ge", "O", "O", "O", "O", "O", "O", "O", "O", "Ge", "Ge", "Ge", "Ge", "O", "O", "O", "O", "O", "O", "O", "O", "Ge", "Ge", "Ge", "Ge", "O", "O", "O", "O", "O", "O", "O", "O", "Ge", "Ge", "Ge", "Ge", "O", "O", "O", "O", "Ir", "Ir", "Ir", "Ir", "Ir", "Ir", "Ir", "Ir", "Ir", "Ir", "Ir", "Ir", "Ir", "Ir", "Ir", "Ir", "Ir", "Ir", "Ir", "Ir", "Ir", "Ir", "Ir", "Ir", "Ir", "Ir", "Ir", "Ir", "Ir", "Ir", "Ir", "Ir", "Ir", "Ir", "Ir", "Ir", "Ir", "Ir", "Ir", "Ir", "Ir", "Ir", "Ir", "Ir", "Ir", "Ir", "Ir", "Ir"], "positions_angstrom": [[-9.328, -5.738, 5.5], [-9.328, -2.87, 5.5], [-3.109, -0.001, 5.5], [-3.109, -2.87, 5.5], [-9.328, -4.304, 6.576], [-9.328, -1.435, 6.576], [-3.109, 1.434, 6.576], [-3.109, -1.435, 6.576], [-11.286, -4.303, 6.584], [-5.066, -4.303, 6.584], [-5.066, 1.434, 6.584], [-5.066, -1.435, 6.584], [-7.372, -4.303, 6.583], [-7.372, -1.435, 6.583], [-7.372, -7.172, 6.583], [-1.152, -1.435, 6.583], [-6.219, -5.738, 6.834], [-6.219, -2.869, 6.834], [-6.219, 2.868, 6.834], [-6.219, -0.0, 6.834], [-9.329, -5.738, 7.942], [-9.329, -2.869, 7.942], [-3.11, -0.0, 7.942], [-3.11, -2.869, 7.942], [-6.219, -5.737, 8.642], [-6.219, -2.869, 8.642], [-6.219, 2.868, 8.642], [-6.219, -0.0, 8.642], [-6.219, -4.303, 9.844], [-6.219, -1.434, 9.844], [-6.219, -7.172, 9.844], [-6.219, 1.434, 9.844], [-8.12, -4.303, 9.844], [-8.12, -1.434, 9.844], [-8.12, -7.172, 9.844], [-1.901, -1.434, 9.844], [-10.537, -4.303, 9.844], [-4.318, -4.303, 9.844], [-4.318, 1.434, 9.844], [-4.318, -1.434, 9.844], [-9.329, -5.737, 9.844], [-9.329, -2.869, 9.844], [-3.11, 0.0, 9.844], [-3.11, -2.869, 9.844], [-6.214, -5.732, 11.028], [-6.219, -2.869, 11.054], [-6.218, 2.869, 11.003], [-6.224, -0.006, 11.028], [-9.308, -5.741, 11.771], [-9.28, -2.864, 11.798], [-3.13, 0.004, 11.772], [-3.159, -2.872, 11.799], [-9.29, -4.326, 12.982], [-9.328, -1.433, 13.034], [-3.108, 1.434, 12.973], [-3.147, -1.409, 12.985], [-11.214, -4.37, 13.023], [-4.999, -4.269, 13.181], [-5.047, 1.485, 13.069], [-5.083, -1.444, 13.178], [-7.353, -4.292, 13.177], [-7.438, -1.468, 13.177], [-7.388, -7.222, 13.066], [-1.223, -1.366, 13.021], [-6.159, -5.805, 13.576], [-6.218, -2.868, 12.838], [-6.218, 2.869, 12.772], [-6.279, 0.068, 13.574], [-9.203, -5.79, 14.189], [-9.39, -2.972, 14.215], [-3.226, 0.056, 14.196], [-3.048, -2.764, 14.215], [-6.992, -3.927, 16.301], [-10.663, -1.296, 16.349], [-8.006, -1.555, 16.353], [-8.58, -6.062, 16.199], [-12.211, -3.43, 15.988], [-9.601, -3.637, 16.231], [-10.089, -8.266, 16.208], [-13.712, -5.615, 16.268], [-11.171, -5.833, 16.265], [-11.667, -10.401, 16.306], [-15.28, -7.836, 16.239], [-12.677, -8.043, 15.984], [-8.224, -3.068, 18.49], [-5.632, -3.3, 18.512], [-9.253, -0.677, 18.522], [-9.779, -5.195, 18.431], [-7.199, -5.47, 18.45], [-10.827, -2.831, 18.488], [-11.318, -7.369, 18.417], [-8.737, -7.596, 18.442], [-12.368, -4.974, 18.458], [-12.878, -9.5, 18.517], [-10.278, -9.755, 18.466], [-13.913, -7.132, 18.429], [-9.438, -2.182, 20.709], [-6.847, -2.421, 20.709], [-4.255, -2.66, 20.709], [-10.993, -4.333, 20.709], [-8.402, -4.572, 20.709], [-5.81, -4.811, 20.709], [-12.548, -6.485, 20.709], [-9.956, -6.724, 20.709], [-7.365, -6.963, 20.709], [-14.102, -8.636, 20.709], [-11.511, -8.875, 20.709], [-8.92, -9.114, 20.709], [-7.019, -3.935, 22.923], [-10.647, -1.305, 22.923], [-8.056, -1.544, 22.923], [-8.574, -6.086, 22.923], [-12.202, -3.457, 22.923], [-9.611, -3.696, 22.923], [-10.129, -8.238, 22.923], [-13.757, -5.608, 22.923], [-11.166, -5.847, 22.923], [-11.684, -10.389, 22.923], [-15.312, -7.76, 22.923], [-12.72, -7.999, 22.923]]}, "notes_on_the_results": {"warnings": ["The film lies on a thinner slab than the surface energy is for, and wasn't tried on a thicker one."]}, "run_times": ["search of a film's placings with PET-MAD (120 atoms): 150 s on 16 vCPUs (AMD EPYC).", "r²SCAN+rVV10 relaxation of a slab, 5 runs (48 to 120 atoms): 60 to 579 s each on 16 vCPUs (AMD EPYC, Intel Xeon).", "r²SCAN+rVV10 levels of a slab (120 atoms): 120 s on 16 vCPUs (AMD EPYC)."]}